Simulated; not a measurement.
{"formula": "TaFeCoGa", "space_group": "F-43m", "property": "surface energy and work function", "of": {"face": "(1 1 0)", "termination": "TaFeCoGa, with TaFeCoGa at 2.12 Å beneath it as cut"}, "method": {"name": "r²SCAN on a slab", "program": "dft", "known_error": "In our r²SCAN tests on four faces of Fe and Ni, work functions were 0.25 to 1.0 eV too low, and Fe's mean surface energy matched measurement; other magnets' are untested."}, "notes": ["The slab was started in the crystal's magnetic order, and no other was tried at the face.", "The surface stress is rough: in our test on one face of a metal, it went from 0.8 to 1.9 N/m with the mesh and the thickness.", "The moments are sizes, for each element's outermost atoms, however deep those lie. Each is within a sphere whose radius is about 0.4 of its atom's shortest bond, so a change in that bond at the face changes the value by that alone.", "The cut breaks 16.3 Fe–Co (3.00 Å), 16.3 Ta–Ga (3.00 Å), 8.2 Co–Ga (2.57 Å), 8.2 Fe–Ga (2.57 Å), 8.2 Ta–Co (2.57 Å) and 8.2 Ta–Fe (2.57 Å) bonds per nm², for the two new faces together.", "The slab is bare and stoichiometric. A learned potential (PET-OMat) chose its cut and starting positions, from which r²SCAN relaxed it. A reconstruction may have been missed, and no other thickness was tried.", "The values leave out spin–orbit coupling.", "The remaining notes are on the crystal's structure and ground state.", "r²SCAN puts the magnetic metals Cr, Fe and Co too low in energy beside many of their compounds, so one that has been made can seem unstable, most of all where that element is among its competing phases.", "r²SCAN can give a metal moments that are too large, or that the real one lacks, and can choose the wrong order."], "caution": "The crystal's structure or ground state is in some doubt; see the notes after the results.", "values": {"surface_energy_J_per_m2": 2.33, "work_function_eV": 4.6, "tensile_surface_stress_averaged_over_directions_N_per_m": 2.6, "outer_atoms_move_out_from_slab_middle_A": {"Fe": 0.04, "Ta": -0.07, "Ga": 0.07, "Co": -0.03}, "moment_within_spheres_of_topmost_atoms_μB": {"Co": 1.48, "Fe": 2.39}, "their_moment_within_spheres_in_the_crystal_μB": {"Co": 1.25, "Fe": 1.56}}, "structure": {"cell": {"a": 5.929}, "sites": [["Ta", "4a", 0, 0, 0], ["Fe", "4c", 0.25, 0.25, 0.25], ["Co", "4d", 0.75, 0.75, 0.75], ["Ga", "4b", 0.5, 0.5, 0.5]], "relaxed_in": "r²SCAN", "starting_structure": "a calculated one from the Open Quantum Materials Database", "slab": {"atoms": 48, "thickness_A": 12.7, "surface_cell": {"a": 7.17, "b": 7.17, "gamma": 72.6}}}, "ground_state": {"method": "r²SCAN", "program": "dft", "energy_above_hull_meV_per_atom": 30, "magnetic_order": "antiferromagnetic"}, "notes_on_the_results": {"notes": ["The remaining notes are on the crystal's structure and ground state.", "In its magnetic order, a distortion strains the crystal by up to 2.6%, which is averaged out in the structure that is given."]}, "run_times": {"this_property": ["The learned potential PET-OMat, first guess at the structure, which DFT may not use (16 atoms): 10 s on 4 vCPUs (AMD EPYC).", "The learned potential PET-OMat, screening and relaxations of candidate slabs, 3 runs (at most 96 atoms): from 24 s to 58 s (both of those: 1 face) on 16 vCPUs, summing to 2.3 min.", "r²SCAN relaxation in a fixed cell, 6 runs (spin-polarised, cell with vacuum): from 3.1 min (32 atoms, 36 k-points, 6 steps) to 21 min (64 atoms, 30 k-points, 6 steps) on 16 vCPUs (Intel Xeon), summing to 66 min.", "r²SCAN single point, 9 runs (spin-polarised): from 71 s (32 atoms, 81 k-points, cell with vacuum) to 19 min (64 atoms, 56 k-points, cell with vacuum) on 16 vCPUs (Intel Xeon), summing to 53 min.", "Together these used 32 vCPU-hours.", "These runs were for 6 cuts of its faces together."]}}